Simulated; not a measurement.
{"formula": "Ba2ZrTiO6", "space_group": "Fm-3m", "property": "Raman spectrum", "method": {"name": "harmonic modes at Γ, from force constants, Born charges and Raman tensors by perturbation theory in r²SCAN, with Placzek's formula for a powder's areas at 532 nm and 300 K, off resonance", "program": "The DFT code, with our own scripts for the modes, their symmetries and their areas", "known_error": "In our tests on 40 insulators, half of 110 measured Raman lines were met within 1.4%, and nine in ten within 7%; the line of largest area was the one that is measured strongest in 8 of 10 crystals (whose spectra we took from memory), and no efficiency was set against a measured one."}, "notes": ["Strongest means of largest area. Widths aren't calculated, and a narrow line may stand taller.", "Only a few kinds of bond are examined in naming a mode's motion, so it may also stretch others.", "The remaining notes are on the crystal's structure and ground state.", "The gap in r²SCAN is typically 20 to 30% too narrow, by our tests."], "caution": "Some of these results are doubtful; see the notes after them.", "values": {"lines_allowed_by_symmetry": 4, "strongest_line_cm-1": 779, "strongest_line_percent_of_area": 39, "strongest_line_efficiency_1e-9_per_cm_per_sr": 13, "total_efficiency_1e-9_per_cm_per_sr": 32, "lines": [{"frequency_cm-1": 120, "symmetry": "T2g", "area_percent_of_strongest": 29, "kinetic_energy_and_motion": "Ba 100%"}, {"frequency_cm-1": 404, "symmetry": "T2g", "area_percent_of_strongest": 55, "kinetic_energy_and_motion": "O 100%"}, {"frequency_cm-1": 457, "symmetry": "Eg", "area_percent_of_strongest": 73, "kinetic_energy_and_motion": "O 100%; stretches Zr–O and Ti–O"}, {"frequency_cm-1": 779, "symmetry": "A1g", "area_percent_of_strongest": 100, "kinetic_energy_and_motion": "O 100%; stretches Zr–O and Ti–O"}], "optical_modes_by_where_symmetry_allows_them": {"Raman": "A1g + Eg + 2T2g", "infrared": "4T1u", "neither Raman nor infrared": "T1g + T2u"}, "mean_electronic_permittivity": 5.13}, "structure": {"cell": {"a": 8.191}, "sites": [["Ba", "8c", 0.25, 0.25, 0.25], ["Zr", "4a", 0, 0, 0], ["Ti", "4b", 0.5, 0.5, 0.5], ["O", "24e", 0.2573, 0, 0]], "relaxed_in": "r²SCAN", "starting_structure": "a calculated one from the Open Quantum Materials Database"}, "ground_state": {"method": "r²SCAN", "program": "dft", "energy_above_hull_meV_per_atom": 1, "magnetic_order": "none"}, "notes_on_the_results": {"notes": ["The line at 457 cm⁻¹ is 73% as strong as the strongest, so the calculation's error could make them change places.", "In the vibration at 779 cm⁻¹, with the largest move of an atom taken as 0.1 Å, the first-order changes of length include +0.10 Å for Ti–O (1.99 Å long) and −0.10 Å for Zr–O (2.11 Å long).", "With a least direct gap of only 2.81 eV in r²SCAN, the Raman strengths are rough, and in our test a gap of 1.2 eV gave ZnO the wrong strongest line. They grow fast as a gap narrows, so any error in the gap shows in them, and a laser of 2.33 eV that is near the real gap, or above it, gives other strengths, by resonance.", "A separate calculation of its harmonic spectrum, by frozen waves, found no imaginary mode at its own wavevectors."]}, "run_times": {"this_property": ["r²SCAN DFPT Γ-point phonons, permittivity and Born charges with their ground state (10 atoms, 5×5×5 k-mesh, further k-points of its own for the field's response): 14 s on 16 vCPUs (AMD EPYC).", "r²SCAN DFPT Raman tensors and χ⁽²⁾ with their ground state (10 atoms, 4×4×4 k-mesh, further k-points of its own for the field's response): 26 s on 16 vCPUs (AMD EPYC).", "Together these used 11 vCPU-minutes."]}}